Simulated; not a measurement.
{"formula": "BiRhO3", "space_group": "Pnma", "property": "lattice thermal conductivity", "of": {"temperature_K": 300}, "method": {"name": "the phonons' Boltzmann equation with three-phonon, four-phonon and isotope scattering, and wave-like tunnelling between branches, on forces from r²SCAN", "program": "The DFT code, phono3py 4.13 and FourPhonon 1.3, with our own scripts for the force constants", "known_error": "In our tests near 300 K, some in PBEsol, crystals that were too anharmonic for this method or had imaginary modes came out at 0.3 to 4 times the measured value."}, "notes": ["The crystal is taken as perfectly ordered, and any mixing of its elements on one kind of site, as in a solid solution, would usually lower the conductivity, and greatly if their masses differ widely.", "An element's sites are numbered in the order in which the structure lists them.", "Wavevectors q are in the reciprocal axes of the conventional cell.", "The vibrations are calculated without spin–orbit coupling, which can shift them with such heavy atoms.", "The remaining notes are on the crystal's structure and ground state.", "A real form can lie above another if it is made at high pressure or temperature. DFT can also misrank two forms, as r²SCAN puts rutile above anatase, and hcp Co above bcc."], "caution": "Some of these results are doubtful; see the notes after them.", "values": {"conductivity_W_per_m_K": null}, "structure": {"cell": {"a": 5.853, "b": 7.756, "c": 5.361}, "sites": [["Bi", "4c", 0.0632, 0.25, 0.4846], ["Rh", "4a", 0, 0, 0], ["O", "4c", 0.4589, 0.25, 0.618], ["O", "8d", 0.1865, 0.5428, 0.6723]], "relaxed_in": "r²SCAN", "starting_structure": "a calculated one from the Materials Project"}, "ground_state": {"method": "r²SCAN", "program": "dft", "energy_above_hull_meV_per_atom": 26, "magnetic_order": "none"}, "notes_on_the_results": {"notes": ["The conductivity isn't settled, since at 300 K the calculated widths of its phonons are on average 11.6% of their frequencies, and we trust this perturbation theory only up to 8%. Without four-phonon scattering, whose calculated rates are unsure once they are so high, the mean width would be 6.9%. The fitted force constants give no imaginary phonon.", "The solution itself came to 1.46 W/(m K), as a mean over directions. That and the figures below may be far off, and count as no values. In our tests, crystals that were too anharmonic mostly came out at 0.4 to 0.9 times their measured conductivities, but CuI at 4 times. The force constants were fitted to the forces in 70 randomly displaced supercells, with Born charges found by perturbation theory with r²SCAN.", "By direction, the solution came to 1.39 W/(m K) along a, 1.79 along b and 1.19 along c.", "The heat capacity is 2.79 MJ/(m³ K). In displacements as large as classical thermal motion's, the cubic forces are 16% of the harmonic ones. The strongest bonds set that figure, which says little of a loosely held atom. Over all the modes, most of which carry little heat, the phonons' widths are on average 11.6% of their frequencies, and would be 6.9% without four-phonon scattering. Four-phonon collisions make 34% of the scattering of those that carry the heat.", "Half of the heat is carried by phonons below 64 cm⁻¹, and nine tenths below 425, in a spectrum that reaches 579. Half is carried by free paths of over 3.5 nm, in modes that hold 1.4% of the heat capacity. Half is carried by phonons that are faster than 2.2 km/s, and half by those that live longer than 1.9 ps. These medians follow whichever modes still carry the heat, so more scattering can raise them.", "By frequency, in steps of 100 cm⁻¹ from zero, the shares of the heat are 63, 12, 5, 7, 7 and 5%. By branch, counted from the lowest at each wavevector, the first 6 carry 16, 23, 9, 2, 3 and 3%, and the other 54 together 44%.", "These are the 8 modes with the largest shares of the heat on this mesh of 315 wavevectors, each with its number of equivalent wavevectors, its frequency, speed and lifetime, and their joint share: branch 2 at q = (0, 1/5, 0), ×2, 24 cm⁻¹, 2.7 km/s, 32 ps, 5.5%; branch 2 at q = (1/7, 0, 0), ×2, 24 cm⁻¹, 2.8 km/s, 26 ps, 4.6%; branch 3 at q = (1/7, 0, 0), ×2, 44 cm⁻¹, 5.2 km/s, 5.0 ps, 3.1%; branch 1 at q = (0, 1/5, 0), ×2, 22 cm⁻¹, 2.6 km/s, 16 ps, 2.7%; branch 1 at q = (0, 1/5, 1/9), ×4, 31 cm⁻¹, 2.6 km/s, 9.0 ps, 2.4%; branch 2 at q = (0, 1/5, 1/9), ×4, 31 cm⁻¹, 2.7 km/s, 7.9 ps, 2.2%; branch 4 at q = (1/7, 1/5, 0), ×4, 63 cm⁻¹, 4.1 km/s, 2.9 ps, 1.8%; branch 2 at q = (0, 0, 1/9), ×2, 21 cm⁻¹, 2.9 km/s, 11 ps, 1.6%. The modes nearest Γ also stand for the longer waves that the mesh misses, so their shares, and those of the lowest frequencies, depend on the mesh. The four-phonon rates are sampled at random, so the lifetime and share of a mode that is scattered mostly that way can be far off.", "It would be 61% higher without four-phonon scattering, the same with one isotope of each element, and the same by relaxation times, which treat every collision as resisting the flow. Tunnelling between modes gives 37% of it, or 0.54 W/(m K), which is left out of the shares of the heat above. Our own correction for the longest sound waves, which phono3py's mesh samples poorly, gives 9% of the conductivity. In grains of 100 nm, whose walls scatter every phonon, it is 1.34 W/(m K), or 92% as much. Of the heat in those grains, tunnelling aside, half is carried below 78 cm⁻¹ and nine tenths below 452, and the lowest three branches carry 41%. With the bulk crystal's tunnelling, the conductivity within such a grain is 1.27 W/(m K) along a, 1.61 along b and 1.12 along c. Tunnelling isn't calculated again for the mean values without four-phonon scattering, with one isotope of each element and in grains, but is held at 0.54 W/(m K).", "By the fitted force constants, the lowest optical mode at Γ is 46 cm⁻¹, moving the atoms mostly along b, with 50% of its kinetic energy on O (48% on O2), 32% on Bi and 18% on Rh; and the lowest mode of the waves that double the cell, at q = (1/2, 0, 0), is 39 cm⁻¹, moving the atoms mostly along b, with 88% of its kinetic energy on Bi and 11% on O (10% on O2). Under 40 cm⁻¹ the fit can be off by tens of cm⁻¹, and can hide a weak instability.", "At 300 K its phonons are strongly damped. Heat then also shifts their frequencies, which is left out, and can change the value by a third or more.", "A separate calculation of its harmonic spectrum, by frozen waves, found no imaginary mode at its own wavevectors.", "The remaining notes are on the crystal's structure and ground state.", "Another structure of this formula, one built by analogy with a form of CaRhO₃, in space group Cmcm, lies 25 meV per atom below the crystal.", "In our tests on compounds of Rh, Ir, Pd, Pt or Au with oxygen or a halogen, so narrow a gap in r²SCAN was typically 45 to 65% narrower than HSE06's, which may itself be too wide."]}, "run_times": {"this_property": ["Drawing of randomly displaced supercells: 2 s on 4 vCPUs (AMD EPYC).", "r²SCAN single point, 74 runs: from 10 s (60 atoms, 2×2×2 k-mesh) to 57 s (100 atoms, 9 k-points) on 16 vCPUs (AMD EPYC), summing to 33 min.", "r²SCAN DFPT permittivity and Born charges with their ground state (20 atoms, 96 k-points, further k-points of its own for the field's response): 41 s on 16 vCPUs (AMD EPYC).", "phono3py and FourPhonon, phonon Boltzmann transport with three-phonon scattering and randomly sampled four-phonon processes, after a fit of force constants to given forces (20 atoms, 315 three-phonon q-points): 4.7 min on 16 vCPUs (AMD EPYC).", "Together these used 10 vCPU-hours."]}}